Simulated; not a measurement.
{"formula": "CaTiW(PO4)3", "space_group": "Cc", "property": "band gap", "method": {"name": "HSE06, without phonons or spin–orbit coupling", "program": "dft", "known_error": "In our tests on 44 magnetic insulators of 3d metals, HSE06 missed the measured gap, mostly an edge of absorption, by 0.7 eV on average, and was usually too wide."}, "notes": ["The least direct gap is taken within one spin.", "Spin–orbit coupling, which is left out, may change this gap.", "An atomic sphere holds only a third to three quarters of a 4d or 5d ion's spin.", "Coordinates of k are in the reciprocal axes of the conventional cell.", "The remaining notes are on the crystal's structure and ground state.", "The gap in r²SCAN+U may be too narrow, but a U on Mo or W can also open a gap in a crystal that is really a metal.", "The magnetic orders were compared without spin–orbit coupling, which is strong on W, and can change which is lowest.", "r²SCAN+U can choose the wrong magnetic order, or give one to a crystal that really has none.", "A U can give moments to a compound with one d electron that really has none, as it does the metal SrVO₃, and VO₂, whose ions really pair.", "With a U, an order of the d orbitals can distort a crystal far more than it really does."], "caution": "Some of these results are doubtful; see the notes after them.", "structure": {"cell": {"a": 15.053, "b": 8.765, "c": 8.854, "beta": 124.63}, "sites": [["Ca", "4a", 0, 0.2485, 0], ["Ti", "4a", 0.1433, 0.2498, 0.4282], ["W", "4a", 0.3526, 0.2509, 0.0554], ["P", "4a", 0.1001, 0.3974, 0.7359], ["P", "4a", 0.2472, 0.0411, 0.2368], ["P", "4a", 0.3925, 0.3969, 0.7395], ["O", "4a", 0.0095, 0.3211, 0.7445], ["O", "4a", 0.09, 0.3532, 0.5621], ["O", "4a", 0.0896, 0.4291, 0.2385], ["O", "4a", 0.1665, 0.1447, 0.2403], ["O", "4a", 0.1863, 0.0536, 0.5635], ["O", "4a", 0.2057, 0.3424, 0.9113], ["O", "4a", 0.288, 0.3462, 0.5667], ["O", "4a", 0.3168, 0.0521, 0.9122], ["O", "4a", 0.3305, 0.1484, 0.2365], ["O", "4a", 0.4011, 0.3578, 0.9175], ["O", "4a", 0.4043, 0.4272, 0.2475], ["O", "4a", 0.4857, 0.3254, 0.7409]], "relaxed_in": "r²SCAN+U (U = 1.4 eV on Ti and 3 eV on W)", "starting_structure": "a calculated one from the Alexandria database"}, "values": {"band_gap_eV": 1.73, "gap_type": "between opposite spins", "valence_top_at": "Γ", "conduction_bottom_at": "zone-boundary point k = (1, 0, 0)", "least_direct_gap_eV": 1.82, "least_direct_gap_at": "zone-boundary point k = (1, 0, 0)", "band_gap_with_spin_orbit_eV": null, "sizes_of_the_largest_moments_within_atomic_spheres_μB": {"W": 0.91, "Ti": 0.7}}, "ground_state": {"method": "r²SCAN+U", "program": "dft", "energy_above_hull_meV_per_atom": 14, "band_gap_eV": 1.03, "band_gap_with_spin_orbit_eV": 1.05, "magnetic_order": "ferrimagnetic", "kind_of_order_is_decided_in_this_method": false}, "notes_on_the_results": {"notes": ["The valence top is in the minority spin, and the conduction bottom in the other.", "HSE06 can hold up moments and open a false gap in a compound of a 4d or 5d metal that is really a metal, as many ruthenates and molybdates are.", "HSE06 with spin–orbit coupling isn't set up here for magnets. The change that the coupling makes in r²SCAN+U would leave a gap of 1.74 eV, but what it does to this partly filled shell there needn't hold in HSE06.", "The remaining notes are on the crystal's structure and ground state.", "The crystal's relaxation began in space group R3c with 36 atoms in the primitive cell, and didn't keep that symmetry.", "The lowest calculated mixture of competing phases rests on the fitted energy of W, with which that metal's compounds are usually off by 0.1 eV for each of its atoms, and seldom by over 0.3. Alloys and other metal-rich compounds of W are left out in r²SCAN+U, and one of them might lower the mixture.", "The magnetic order is undecided, since the lowest states are too close to rank with confidence.", "The gap depends on the order: in r²SCAN+U and on the same k-points, another state, with opposed spins and no net moment, has a gap that is 0.08 eV wider."]}, "run_times": {"this_property": ["HSE06 single point with band energies (36 atoms, 16 k-points, bands at 4 k-points, spin-polarised): 2.1 min on 16 vCPUs (AMD EPYC)."]}}